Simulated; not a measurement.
{"series": "Single impacts of Ar at 25 eV on bare W(110), after adding 14.2 O per nm², along the normal", "what_changes": "the aim", "about": "These values are gathered from the members' own records, and the series may have further members that aren't given here. A pair of members is compared in the methods that have both. The methods disagree on it if two put it in opposite orders, each by more than any stated margin, and it's otherwise too close to tell if one is within that margin. Signs are counted likewise. A percentage is null where the mean size is within the margin. Agreement between methods doesn't show that they're right.", "quantities": [{"quantity": "the share of its energy that the projectile takes away, in %", "methods_and_checks": ["Each value is from one trajectory of a neutral atom into a slab at rest, by Born–Oppenheimer dynamics in VASP in the functional that is named. It hasn't been checked against measurements. The periodic cells are small, which can change what leaves and the damage. Such cells were tested against much larger ones with Ar, on a learned potential. Where either cell lost an atom off its top, both lost as many in about 70%. The counts of broken bonds differed by 28% of their mean. Bonds are judged by distance."], "members": [{"member": "a point 0.1 Å from the highest W atom", "note": "In r²SCAN: The Ar is reflected, and keeps 8.38 eV (33.5% of its energy). Nothing else leaves within 336 fs. No bond is left broken or new.", "r²SCAN": 33.5}, {"member": "a point 0.1 Å from the highest atom, which is O", "note": "In r²SCAN: The Ar is reflected, and keeps 9.36 eV (37.4% of its energy). Nothing else leaves within 573 fs. No bond is left broken or new.", "r²SCAN": 37.4}, {"member": "a point 0.1 Å from the middle of the widest gap between the top atoms", "note": "In r²SCAN: The Ar is reflected, and keeps 4.30 eV (17.2% of its energy). Nothing else leaves within 701 fs. No bond is left broken or new. Its own record lists a doubt.", "r²SCAN": 17.2}, {"member": "point 1 of an evenly scattered sequence", "note": "In r²SCAN: The Ar is reflected, and keeps 4.76 eV (19.0% of its energy). Nothing else leaves within 657 fs. No bond is left broken or new.", "r²SCAN": 19.0}, {"member": "point 2 of an evenly scattered sequence", "note": "In r²SCAN: The Ar is reflected, and keeps 7.71 eV (30.8% of its energy). Nothing else leaves within 554 fs. No bond is left broken or new.", "r²SCAN": 30.8}]}, {"quantity": "the projectile's greatest depth beneath the host's highest atom, in Å", "methods_and_checks": ["Each value is from one trajectory of a neutral atom into a slab at rest, by Born–Oppenheimer dynamics in VASP in the functional that is named. It hasn't been checked against measurements."], "members": [{"member": "a point 0.1 Å from the highest W atom", "r²SCAN": -1.6}, {"member": "a point 0.1 Å from the highest atom, which is O", "r²SCAN": -1.81}, {"member": "a point 0.1 Å from the middle of the widest gap between the top atoms", "note": "Its own record lists a doubt.", "r²SCAN": -1.23}, {"member": "point 1 of an evenly scattered sequence", "r²SCAN": -1.28}, {"member": "point 2 of an evenly scattered sequence", "r²SCAN": -1.63}]}, {"quantity": "the greatest kinetic energy of any of the slab's atoms, in eV", "methods_and_checks": ["Each value is from one trajectory of a neutral atom into a slab at rest, by Born–Oppenheimer dynamics in VASP in the functional that is named. It hasn't been checked against measurements."], "members": [{"member": "a point 0.1 Å from the highest W atom", "r²SCAN": 5.94}, {"member": "a point 0.1 Å from the highest atom, which is O", "r²SCAN": 13.13}, {"member": "a point 0.1 Å from the middle of the widest gap between the top atoms", "note": "Its own record lists a doubt.", "r²SCAN": 3.5}, {"member": "point 1 of an evenly scattered sequence", "r²SCAN": 3.28}, {"member": "point 2 of an evenly scattered sequence", "r²SCAN": 4.27}]}, {"quantity": "the potential energy at the step with the greatest force on the projectile, in eV", "methods_and_checks": ["Single points in VASP on structures from one r²SCAN trajectory for each member, counted from the slab at rest and the projectile far away. All the methods share those structures, and what an impact leaves is partly chance, so their agreement doesn't make a jump between members a trend. No such energy has been checked against a measurement."], "members": [{"member": "a point 0.1 Å from the highest W atom", "r²SCAN": 19.07, "r²SCAN+rVV10": 18.82, "PBEsol": 18.04, "RPBE": 20.15}, {"member": "a point 0.1 Å from the highest atom, which is O", "r²SCAN": 13.42, "r²SCAN+rVV10": 13.19, "PBEsol": 12.61, "RPBE": 14.11}, {"member": "a point 0.1 Å from the middle of the widest gap between the top atoms", "note": "Its own record lists a doubt.", "r²SCAN": 18.92, "r²SCAN+rVV10": 18.66, "PBEsol": 17.77, "RPBE": 19.95}, {"member": "point 1 of an evenly scattered sequence", "r²SCAN": 20.16, "r²SCAN+rVV10": 19.91, "PBEsol": 19.04, "RPBE": 21.3}, {"member": "point 2 of an evenly scattered sequence", "r²SCAN": 18.59, "r²SCAN+rVV10": 18.33, "PBEsol": 17.61, "RPBE": 19.66}], "agreement": {"margin": 0.2, "all methods": {"on_each_member's_sign": {"agree": 5, "disagree": 0}, "on_each_pair's_order": {"agree": 8, "disagree": 0, "too_close_to_tell": 2}}, "r²SCAN+rVV10 against r²SCAN": {"on_each_member's_sign": {"agree": 5, "disagree": 0}, "on_each_pair's_order": {"agree": 9, "disagree": 0, "too_close_to_tell": 1}, "mean_difference": -0.25, "mean_absolute_difference_as_percent_of_the_mean_size": 1.4, "mean_absolute_difference_in_changes_between_members_as_percent_of_their_mean_size": 0.5}, "PBEsol against r²SCAN": {"on_each_member's_sign": {"agree": 5, "disagree": 0}, "on_each_pair's_order": {"agree": 8, "disagree": 0, "too_close_to_tell": 2}, "mean_difference": -1.02, "mean_absolute_difference_as_percent_of_the_mean_size": 5.6, "mean_absolute_difference_in_changes_between_members_as_percent_of_their_mean_size": 5.9}, "RPBE against r²SCAN": {"on_each_member's_sign": {"agree": 5, "disagree": 0}, "on_each_pair's_order": {"agree": 9, "disagree": 0, "too_close_to_tell": 1}, "mean_difference": 1.0, "mean_absolute_difference_as_percent_of_the_mean_size": 5.6, "mean_absolute_difference_in_changes_between_members_as_percent_of_their_mean_size": 6.8}}}]}